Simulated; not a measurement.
{"formula": "RhSn4", "space_group": "P3_121", "property": "vacancy", "of": {"defect": "Rh vacancy", "charge": 0}, "method": {"name": "r²SCAN supercell, relaxed in a fixed cell", "program": "dft", "known_error": "In 25 pure metals the vacancy's energy was 0.3 eV from the measured one on average and up to 1.1 eV off; no alloy or metallic compound was checked, and of magnetic compounds only two oxides, whose O vacancies were 0.3 and 0.9 eV too high."}, "notes": ["It is in a supercell of 60 atoms that repeats every 11.0 Å.", "In the compound the chemical potential of Rh is at most its element's, and wherever it is lower, the vacancy costs less by as much.", "The values leave out spin–orbit coupling.", "The remaining notes are on the crystal's structure and ground state.", "r²SCAN puts grey tin, the reference for Sn, about 0.1 eV per atom too far below white tin, the metal (against the real difference in Mehl et al., arXiv:2010.07168). So a metal's formation energy can be about 0.1 eV too high for each Sn atom, as our fit to measured intermetallics also finds, with a wide scatter. That changes its energy above the hull only where elemental Sn is a competing phase."], "values": {"formation_energy_with_its_atom_put_in_its_element_eV": 2.63, "the_same_with_no_atom_moved_eV": 2.73, "element_as": "fcc Rh (space group Fm-3m)", "change_of_net_moment_muB": 0.0}, "structure": {"cell": {"a": 6.832, "c": 8.654}, "sites": [["Rh", "3a", 0.3114, 0, "1/3"], ["Sn", "3b", 0.0827, 0, "5/6"], ["Sn", "3b", 0.6269, 0, "5/6"], ["Sn", "6c", 0.2372, 0.4971, 0.9321]], "relaxed_in": "r²SCAN", "starting_structure": "a calculated one from the Materials Cloud three-dimensional crystals database, as copied in the data set Massive Atomic Diversity"}, "ground_state": {"method": "r²SCAN", "program": "dft", "energy_above_hull_meV_per_atom": 25, "magnetic_order": "none"}, "notes_on_the_results": {"notes": ["Relaxing moves the nearest atoms: 8 Sn by between 0.10 Å inwards and 0.05 Å outwards.", "A learned potential (PET-OMat) gave DFT its first guess, and found no other low minimum by pushing the atoms around this vacancy."]}, "run_times": {"this_property": ["The learned potential PET-OMat, relaxations of a supercell with a vacancy (59 atoms, 1 defect position): 33 s on 16 vCPUs (AMD EPYC).", "r²SCAN relaxation in a fixed cell, 2 runs (18 k-points): 1.8 min (59 atoms, 6 steps) and 2.2 min (60 atoms, 5 steps) on 16 vCPUs (Intel Xeon).", "r²SCAN single point, 5 runs: from 48 s (59 atoms, 18 k-points) to 4.9 min (59 atoms, 128 k-points) on 16 vCPUs, summing to 10 min.", "r²SCAN single point (15 atoms, 72 k-points): 38 s on 4 vCPUs (Intel Xeon).", "Together these used 3.9 vCPU-hours.", "Its runs, timed or not, include those on the perfect crystal, but not any shared ones behind its element's energy."]}}